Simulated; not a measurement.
{"material": "amorphous Nb₀.₇Al₀.₃O₂.₂ on GaP", "family": "amorphous insulators on silicon, germanium and other cubic channels", "design": {"channel": "GaP", "host": "Nb", "guest": "Al", "share": 0.3, "nitrogen": 0}, "what": "one cell of amorphous Nb₀.₇Al₀.₃O₂.₂", "formula": "Al9Nb21O66", "method": "Quenched from the melt with the learned potential PET-MAD, which also gave the vibrations, and relaxed with its cell in r²SCAN (our DFT code). The gap with vibrations is from one snapshot, so its difference from the gap at rest is noisy. A gap is at Γ. It passes over one filled level for every 20 anions, and up to as many empty ones that are spread over fewer than ten atoms. The number of empty levels that are passed over is 0 in r²SCAN, 0 in HSE06, and in dielectric-dependent PBE0 0 at rest and 1 in the snapshot. So those four gaps may not all end on the same level. With no empty level passed over in each, and the same filled ones, the gaps would be 3.20, 4.23, 5.25 and 5.32 eV. Our DFT code is version 0.2.0, and VASP is version 6.6.1, in our patched build r10. PET-MAD gives forces in two ways, as the gradient of its energy and by a quicker direct prediction, which needn't agree with it. This cell was quenched with the gradient, and the glasses in the method's own check against measurements with the direct forces. The optical permittivity is from r²SCAN in VASP.", "check_against_measurements": {"summary": "This method failed its check, against internal photoemission from one group on 12 channels and photoemission from seven groups on silicon. Between channels, a change in the insulator's conduction edge over the channel's valence edge was 0.68 eV off (root mean square), where 0.5 was allowed and predicting no change gives 0.70. A change of insulator was 0.69 eV off for electrons, against 0.64, and 0.87 for holes, against 0.92. Without silica, both were about twice as far off as predicting no change. Against internal photoemission, the conduction edges of insulators other than silica lay 0.5 eV too low on silicon, on average, and 0.5 eV too high on germanium. Barriers for holes were 0.7 eV too high on average, and Al₂O₃'s and HfO₂'s on silicon 0.9 to 2.3 eV too high. Nine of the alloy channels weren't compared, SiGe among them. The channel's gap, which the barrier for electrons subtracts, is unchecked, as are the density, the permittivity and the bonds.", "properties": {}}, "caveats": ["By our own rule, a cell is partly crystallised if its cations' strongest Bragg peak is over half a perfect crystal's. Glassy ones have 0.15 to 0.4 of it, and some lie between.", "The hybrid's gaps of these glasses can miss those of real films by about 2 eV either way. Silica's is 9.9 eV against a measured 8.9 (Afanas'ev and Stesmans, 2000)."], "quench_ps": 13.8, "partly_crystallised": false, "density_g_cm3": 3.539, "optical_permittivity_zz": 3.587, "gap_ev": {"r2scan": 3.199, "hse06": 4.225, "dielectric_dependent_pbe0": 5.252, "dielectric_dependent_pbe0_with_vibrations": null}, "cations": {"Al": {"anions_around": 4.444, "median_bond_angstrom": 1.78}, "Nb": {"anions_around": 5.0, "median_bond_angstrom": 1.896}}, "largest_force_left_ev_angstrom": 0.031, "structure_from_learned_potential": {"lattice_angstrom": [[11.472, 0.0, 0.0], [0.0, 11.472, 0.0], [0.0, 0.0, 11.472]], "sites_fractional": [["Nb", 0.2582, 0.5014, 0.4122], ["Al", 0.9971, 0.9171, 0.8861], ["O", 0.7342, 0.8331, 0.4462], ["Al", 0.2393, 0.5803, 0.6897], ["O", 0.3923, 0.4549, 0.9974], ["O", 0.6262, 0.2573, 0.5282], ["O", 0.244, 0.2266, 0.7167], ["Nb", 0.9454, 0.6677, 0.7118], ["O", 0.7704, 0.3003, 0.3366], ["O", 0.1042, 0.6462, 0.7111], ["O", 0.4005, 0.1258, 0.4409], ["O", 0.8155, 0.4261, 0.1288], ["Nb", 0.8084, 0.1995, 0.4648], ["O", 0.9465, 0.4844, 0.6969], ["O", 0.7741, 0.1946, 0.1144], ["O", 0.8385, 0.7682, 0.0459], ["O", 0.3434, 0.2756, 0.1216], ["O", 0.8605, 0.2944, 0.5821], ["O", 0.0182, 0.3054, 0.1623], ["O", 0.5893, 0.1298, 0.7485], ["Al", 0.6586, 0.9334, 0.5437], ["O", 0.5203, 0.8586, 0.5957], ["Nb", 0.8025, 0.0449, 0.0751], ["O", 0.3204, 0.9266, 0.0389], ["Nb", 0.3535, 0.757, 0.273], ["O", 0.1119, 0.0571, 0.5631], ["Nb", 0.9603, 0.422, 0.057], ["O", 0.4076, 0.0666, 0.2191], ["O", 0.9059, 0.6878, 0.5535], ["O", 0.1486, 0.4055, 0.0202], ["Al", 0.1937, 0.9448, 0.4752], ["Nb", 0.3864, 0.8387, 0.6831], ["Nb", 0.0084, 0.7039, 0.4186], ["Nb", 0.6879, 0.3314, 0.1989], ["O", 0.0924, 0.5684, 0.4254], ["O", 0.44, 0.3228, 0.6012], ["O", 0.3238, 0.645, 0.4024], ["Nb", 0.4784, 0.262, 0.4312], ["O", 0.8922, 0.008, 0.9427], ["O", 0.1051, 0.0076, 0.8239], ["O", 0.4601, 0.9311, 0.81], ["Nb", 0.1218, 0.1205, 0.708], ["Nb", 0.3245, 0.083, 0.0875], ["Nb", 0.8864, 0.3487, 0.7428], ["O", 0.595, 0.3079, 0.0467], ["O", 0.7067, 0.9358, 0.6968], ["O", 0.106, 0.813, 0.4712], ["Nb", 0.2283, 0.7969, 0.984], ["O", 0.3197, 0.8961, 0.3881], ["O", 0.7148, 0.3529, 0.7517], ["O", 0.2305, 0.7708, 0.1771], ["O", 0.3794, 0.3924, 0.3921], ["O", 0.7544, 0.0619, 0.5189], ["Nb", 0.4532, 0.3078, 0.9818], ["Nb", 0.1932, 0.3248, 0.1761], ["O", 0.9962, 0.221, 0.7416], ["O", 0.1703, 0.1318, 0.1198], ["O", 0.9133, 0.3689, 0.9097], ["O", 0.4393, 0.6473, 0.1909], ["O", 0.665, 0.0279, 0.969], ["O", 0.2414, 0.6382, 0.982], ["Al", 0.4359, 0.9934, 0.3541], ["O", 0.2118, 0.4686, 0.2532], ["Nb", 0.6164, 0.9659, 0.8247], ["Nb", 0.0537, 0.1152, 0.2674], ["O", 0.9503, 0.0395, 0.1676], ["O", 0.6437, 0.8045, 0.8844], ["O", 0.7361, 0.95, 0.198], ["O", 0.1685, 0.2439, 0.314], ["O", 0.9459, 0.1544, 0.3879], ["O", 0.3516, 0.6787, 0.6687], ["O", 0.4584, 0.3292, 0.8084], ["O", 0.1289, 0.0009, 0.34], ["O", 0.0598, 0.8238, 0.0039], ["O", 0.4035, 0.147, 0.9569], ["Nb", 0.6591, 0.8555, 0.3053], ["Al", 0.5832, 0.6025, 0.1706], ["Al", 0.3242, 0.3563, 0.7009], ["O", 0.6079, 0.4658, 0.2295], ["O", 0.2779, 0.9254, 0.6087], ["O", 0.9485, 0.8123, 0.7839], ["O", 0.6385, 0.599, 0.0262], ["O", 0.2638, 0.4701, 0.7961], ["O", 0.4887, 0.8597, 0.2586], ["O", 0.5588, 0.2481, 0.2934], ["Nb", 0.5812, 0.2754, 0.6949], ["Al", 0.9739, 0.7288, 0.1071], ["O", 0.5777, 0.9779, 0.4107], ["Al", 0.2536, 0.4927, 0.949], ["O", 0.2529, 0.4656, 0.5811], ["Nb", 0.7378, 0.6933, 0.9447], ["O", 0.6668, 0.7064, 0.2455], ["O", 0.8204, 0.6196, 0.8231], ["O", 0.991, 0.5821, 0.064], ["O", 0.9722, 0.7348, 0.2617], ["O", 0.2641, 0.8201, 0.8348]]}, "structure_after_r2scan": {"lattice_angstrom": [[11.715, -0.062, 0.197], [-0.062, 11.604, -0.031], [0.197, -0.031, 11.221]], "sites_fractional": [["Nb", 0.2679, 0.5024, 0.4136], ["Al", 0.0002, 0.9155, 0.8834], ["O", 0.7221, 0.8309, 0.4452], ["Al", 0.2411, 0.5779, 0.6953], ["O", 0.3942, 0.4577, 0.0041], ["O", 0.6243, 0.2549, 0.527], ["O", 0.2463, 0.23, 0.7233], ["Nb", 0.9502, 0.6635, 0.7117], ["O", 0.7708, 0.296, 0.3318], ["O", 0.1033, 0.6308, 0.7184], ["O", 0.4028, 0.1271, 0.4408], ["O", 0.8198, 0.4279, 0.1276], ["Nb", 0.8023, 0.194, 0.4603], ["O", 0.9363, 0.4815, 0.686], ["O", 0.773, 0.1974, 0.1053], ["O", 0.8362, 0.7585, 0.0495], ["O", 0.3404, 0.276, 0.1265], ["O", 0.8533, 0.284, 0.5816], ["O", 0.0161, 0.31, 0.1644], ["O", 0.5822, 0.1273, 0.7486], ["Al", 0.6493, 0.9332, 0.5432], ["O", 0.5133, 0.862, 0.5977], ["Nb", 0.8015, 0.0468, 0.0717], ["O", 0.303, 0.9352, 0.0409], ["Nb", 0.3584, 0.7569, 0.2729], ["O", 0.1235, 0.0635, 0.5596], ["Nb", 0.9649, 0.4226, 0.0555], ["O", 0.4091, 0.0677, 0.2148], ["O", 0.9143, 0.6876, 0.5511], ["O", 0.1528, 0.4077, 0.0233], ["Al", 0.1957, 0.9469, 0.4733], ["Nb", 0.3798, 0.8412, 0.6877], ["Nb", 0.0208, 0.703, 0.417], ["Nb", 0.6915, 0.3339, 0.1949], ["O", 0.107, 0.5728, 0.4263], ["O", 0.4447, 0.3264, 0.6028], ["O", 0.3336, 0.646, 0.4062], ["Nb", 0.4792, 0.2628, 0.431], ["O", 0.8896, 0.999, 0.9384], ["O", 0.1014, 0.0144, 0.8227], ["O", 0.4567, 0.9245, 0.8206], ["Nb", 0.1239, 0.1281, 0.7076], ["Nb", 0.3226, 0.0877, 0.0876], ["Nb", 0.8839, 0.3464, 0.7394], ["O", 0.5945, 0.3125, 0.0469], ["O", 0.7002, 0.9353, 0.6962], ["O", 0.1109, 0.8155, 0.4714], ["Nb", 0.2212, 0.798, 0.9902], ["O", 0.3204, 0.8996, 0.384], ["O", 0.7146, 0.3436, 0.7575], ["O", 0.2369, 0.7676, 0.1796], ["O", 0.3832, 0.3913, 0.3896], ["O", 0.7437, 0.0592, 0.5141], ["Nb", 0.4529, 0.3115, 0.9905], ["Nb", 0.1875, 0.3236, 0.1794], ["O", 0.9992, 0.2263, 0.7322], ["O", 0.1688, 0.1392, 0.1193], ["O", 0.9206, 0.3683, 0.9067], ["O", 0.4406, 0.645, 0.1888], ["O", 0.6657, 0.0305, 0.9685], ["O", 0.2403, 0.6415, 0.9794], ["Al", 0.4366, 0.9952, 0.35], ["O", 0.218, 0.465, 0.2552], ["Nb", 0.6101, 0.965, 0.8279], ["Nb", 0.0519, 0.1109, 0.2662], ["O", 0.9482, 0.0464, 0.1618], ["O", 0.6469, 0.8082, 0.8911], ["O", 0.7384, 0.9501, 0.1956], ["O", 0.1537, 0.246, 0.3203], ["O", 0.9406, 0.1456, 0.3889], ["O", 0.3461, 0.6827, 0.6742], ["O", 0.4592, 0.3292, 0.8131], ["O", 0.1286, 0.9984, 0.3344], ["O", 0.0559, 0.8235, 0.0057], ["O", 0.4084, 0.1497, 0.9582], ["Nb", 0.6546, 0.8546, 0.302], ["Al", 0.5815, 0.5988, 0.1709], ["Al", 0.3305, 0.356, 0.7074], ["O", 0.613, 0.4667, 0.233], ["O", 0.2774, 0.9254, 0.6096], ["O", 0.959, 0.8087, 0.7804], ["O", 0.6363, 0.5948, 0.0221], ["O", 0.2727, 0.4707, 0.8012], ["O", 0.4894, 0.8598, 0.2509], ["O", 0.5632, 0.2485, 0.2907], ["Nb", 0.5818, 0.2727, 0.6976], ["Al", 0.9695, 0.724, 0.1047], ["O", 0.5729, 0.976, 0.4069], ["Al", 0.26, 0.4967, 0.9568], ["O", 0.2576, 0.4657, 0.583], ["Nb", 0.7355, 0.6938, 0.945], ["O", 0.6602, 0.7067, 0.2413], ["O", 0.8204, 0.6224, 0.8198], ["O", 0.9946, 0.5814, 0.0589], ["O", 0.9774, 0.7318, 0.261], ["O", 0.2558, 0.8271, 0.8378]]}, "notes_on_the_results": {"why_null": "Values of dielectric_dependent_pbe0_with_vibrations that aren't known to be sound are left out."}, "run_times": ["r²SCAN and HSE06 on the channel's crystal in our DFT code (8 atoms): 15 s on 16 vCPUs (AMD EPYC).", "melt and quench of the insulator on the channel with PET-MAD, 10 runs (228 atoms): 553 to 1,357 s each on 16 vCPUs (AMD EPYC, Intel Xeon).", "r²SCAN relaxation of the stack in our DFT code, 10 runs (228 atoms): 189 to 453 s each on 16 vCPUs (AMD EPYC, Intel Xeon).", "melt, quench and vibrations of the glass with PET-MAD, on its energy's gradient, 6 runs (96 atoms): 3,819 to 3,945 s each on 4 vCPUs (AMD EPYC).", "r²SCAN relaxation of the glass in our DFT code, 6 runs (96 atoms): 129 to 460 s each on 16 vCPUs (AMD EPYC, Intel Xeon).", "levels of the glass in our DFT code, once with HSE06 and twice with dielectric-dependent PBE0, 6 runs (96 atoms): 182 to 456 s each on 16 vCPUs (AMD EPYC, Intel Xeon)."]}